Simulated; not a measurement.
{"formula": "C12H12Br2CdN2O2", "space_group": "P-1", "property": "Seebeck coefficient against doping and temperature", "of": {"carriers": "electrons"}, "method": {"name": "Boltzmann equation at a constant relaxation time, on r²SCAN's bands with spin–orbit coupling and without rVV10", "program": "The DFT code and BoltzTraP2 26.3.1", "known_error": "In our only tests with gaps over 1 eV in r²SCAN, on three oxides and TiCoSb, whose gaps reach 2.2 eV, it fell short of all 14 measured coefficients, typically by a third. Our checks add no k-points between the lines that a note describes, so a value can occasionally be off by several times what they show, above all where many bands cross near an edge, as in a supercell."}, "notes": ["Each mass is that of one parabolic band with as many electrons and the same conductivity or Seebeck coefficient.", "While one sign of carrier conducts, the coefficient depends on how the relaxation time changes with energy, and not on its length. The second set of values has scattering in proportion to the density of states, which in doped crystals missed measurements by more, nearly always falling short, and sometimes had the wrong sign.", "The highest power factor is sought among the dopings of 10¹⁷ to 10²¹ per cm³ that give the coefficient the carriers' own sign, and leave the Fermi level within 0.5 eV of the gap.", "Doping only moves the Fermi level in the static crystal's bands, which is crude at 10²¹ per cm³. Phonon drag and polarons are left out, and whether the crystal can be so doped or so heated isn't calculated.", "The remaining notes are on the crystal's structure and ground state.", "The gap in r²SCAN+rVV10 is typically 20 to 30% too narrow, by our tests."], "caution": "Some of these results are doubtful; see the notes after them.", "values": {"net_doping_per_cm3": [1e+18, 1e+19, 1e+20, 1e+21], "seebeck_coefficient_microvolt_per_K": {"300 K": [-613, -416, -225, -57], "600 K": [-682, -483, -286, -89], "900 K": [-708, -509, -311, -106]}, "seebeck_coefficient_with_scattering_by_density_of_states_microvolt_per_K": {"300 K": [-556, -360, -176, -77], "600 K": [-665, -467, -274, -102], "900 K": [-705, -507, -310, -113]}, "seebeck_coefficient_by_axis_microvolt_per_K": {"best conducting": {"300 K": [-633, -435, -244, -65], "600 K": [-696, -497, -299, -95], "900 K": [-716, -517, -318, -109]}, "second": {"300 K": [-570, -372, -177, -5], "600 K": [-633, -435, -237, -55], "900 K": [-676, -478, -280, -101]}, "third": {"300 K": [-574, -375, -179, 18], "600 K": [-625, -426, -226, -20], "900 K": [-654, -455, -256, -55]}}, "conductivity_over_relaxation_time_1e18_per_ohm_m_s": {"300 K": [0.011, 0.11, 1.0, 7.3], "600 K": [0.0083, 0.083, 0.81, 6.6], "900 K": [0.007, 0.07, 0.69, 5.8]}, "conductivity_over_relaxation_time_by_axis_1e18_per_ohm_m_s": {"best conducting": {"300 K": [0.022, 0.22, 2.2, 19], "600 K": [0.02, 0.2, 1.9, 17], "900 K": [0.017, 0.17, 1.7, 15]}, "second": {"300 K": [0.0073, 0.072, 0.63, 2.1], "600 K": [0.0038, 0.038, 0.35, 1.8], "900 K": [0.0027, 0.027, 0.25, 1.7]}, "third": {"300 K": [0.003, 0.029, 0.26, 0.78], "600 K": [0.0015, 0.015, 0.14, 0.62], "900 K": [0.00099, 0.0099, 0.093, 0.51]}}, "fermi_level_above_the_conduction_band_bottom_eV": {"300 K": [-0.12, -0.06, 0.0, 0.11], "600 K": [-0.3, -0.18, -0.06, 0.11], "900 K": [-0.5, -0.32, -0.13, 0.1]}, "conductivity_mass_in_electron_masses": {"300 K": [2.6, 2.6, 2.8, 3.8], "600 K": [3.4, 3.4, 3.5, 4.3], "900 K": [4.0, 4.0, 4.1, 4.9]}, "seebeck_mass_in_electron_masses": {"300 K": [2.5, 2.5, 2.6, 1.9], "600 K": [2.1, 2.1, 2.1, 1.6], "900 K": [1.8, 1.8, 1.7, 1.3]}, "highest_power_factor_over_relaxation_time_1e10_W_per_m_K2_s": {"300 K": 5.7, "600 K": 8.6, "900 K": 9.4}, "doping_at_that_power_factor_per_cm3": {"300 K": 2e+20, "600 K": 3e+20, "900 K": 4e+20}, "seebeck_coefficient_at_that_power_factor_microvolt_per_K": {"300 K": -163, "600 K": -185, "900 K": -190}, "gap_of_these_bands_eV": 2.74}, "structure": {"cell": {"a": 4.011, "b": 7.966, "c": 9.972, "alpha": 83.56, "beta": 83.28, "gamma": 84.32}, "sites": [["N", "2i", 0.0224, 0.2136, 0.7972], ["H", "2i", 0.0359, 0.6003, 0.0653], ["H", "2i", 0.0717, 0.909, 0.6873], ["H", "2i", 0.1689, 0.4154, 0.332], ["H", "2i", 0.1951, 0.5907, 0.7535], ["H", "2i", 0.3896, 0.6125, 0.1505], ["H", "2i", 0.3374, 0.7063, 0.5263], ["Cd", "1a", 0, 0, 0], ["C", "2i", 0.0242, 0.508, 0.7216], ["C", "2i", 0.1151, 0.6182, 0.1634], ["C", "2i", 0.1921, 0.2382, 0.6802], ["C", "2i", 0.264, 0.9472, 0.6072], ["C", "2i", 0.3555, 0.1132, 0.5914], ["C", "2i", 0.409, 0.8349, 0.5164], ["O", "2i", 0.2161, 0.4004, 0.6263], ["Br", "2i", 0.4208, 0.188, 0.1024]], "relaxed_in": "r²SCAN+rVV10", "starting_structure": "a measured one from the Crystallography Open Database"}, "ground_state": {"method": "r²SCAN+rVV10", "program": "dft", "energy_above_hull_meV_per_atom": 217, "magnetic_order": "none"}, "notes_on_the_results": {"notes": ["The bands have a gap of 2.74 eV, against a gap of 2.76 eV without spin–orbit coupling.", "Within 0.3 eV of their bottom, the conduction bands have minima at the zone-boundary point k = (0, 0, 0.5) (one valley). Here k is in the reciprocal axes of the conventional cell. Valleys with a barrier of under 15 meV between them count as one. Where two bands cross, the interpolation can make the crossing look like a valley.", "The sums count the calculated bands' states within 1.2 eV of the band edges, with BoltzTraP2's limit on the Fermi function's argument (fd._FD_XMAX) set to 60. For the second set, our script finds the mean squared velocity at each energy in bins of 0.005 meV, on up to eight randomly shifted k-meshes.", "BoltzTraP2 interpolated the bands from 597 k-points that symmetry leaves distinct, and misses further points near the edges by about 1 meV. The crystal's lattice planes lie up to 9.9 Å apart, so each k-point near a band edge was put on a line of 12 across the zone, at right angles to those planes. As a check, the sums were repeated with lines of half as many, and with a Fourier series that is smoother from one line to the next, each time with other random shifts. That changes the given tables of Seebeck coefficients and conductivities by 1% or less, with a coefficient's size taken as at least 86 μV/K and at most 500.", "The values without an axis are for grains of all orientations side by side. In so low a symmetry the axes are the conductivity's principal ones, which are found anew at each doping and temperature. It can conduct under 5% as well along the third as it does at best, so the coefficient there is of little use."]}, "run_times": {"this_property": ["r²SCAN single point, 2 runs (31 atoms): 7 s (36 k-points) and 19 s (144 k-points) on 16 vCPUs (AMD EPYC).", "r²SCAN single point with band energies, 3 runs (31 atoms, 36 k-points): from 6 s (bands at 15 k-points) to 15 s (bands at 114 k-points) on 16 vCPUs (AMD EPYC), summing to 30 s.", "r²SCAN+SOC single point with band energies, 2 runs (31 atoms, 36 k-points): 36 s (bands at 73 k-points) and 56 s (bands at 169 k-points) on 16 vCPUs (AMD EPYC).", "r²SCAN+SOC single point with band energies, 2 runs (31 atoms, 36 k-points): 49 s (bands at 201 k-points) and 2.3 min (bands at 200 k-points) on 16 vCPUs (Intel Xeon).", "BoltzTraP2, band interpolation and Boltzmann transport, 3 runs (31 atoms, 9 bands): from 11 s (300 irreducible k-points) to 15 s (597 irreducible k-points) on 4 vCPUs (AMD EPYC), summing to 39 s.", "BoltzTraP2, band interpolation and search for valleys (31 atoms, 9 bands, 202 irreducible k-points): 2 s on 4 vCPUs (Intel Xeon).", "Together these used 92 vCPU-minutes."]}}